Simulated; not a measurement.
{"formula": "Ba3Lu2O5Te", "space_group": "P4/mmm", "property": "effective masses", "method": {"name": "r²SCAN without spin–orbit coupling or phonons, as the bare bands' conductivity masses, averaged over each edge's carriers at 300 K", "program": "The DFT code and BoltzTraP2 26.3.1", "known_error": "In our tests against HSE06 with spin–orbit coupling, r²SCAN's mean masses were 8% off for the electrons of 12 semiconductors and 13% off for the holes of nine, which were mostly too light."}, "notes": ["A carrier's mass is the harmonic mean over directions.", "The distance to the next band is the least at one k-point, among the states within 0.1 eV of the edge.", "Spin–orbit coupling on its heavy atoms can change the masses markedly.", "r²SCAN puts lutetium's filled 4f level too high, so it may form the valence top here or mix into it, where a real crystal's doesn't.", "Values are capped at 50 mₑ. A heavier mass is only rough, and the interpolation's noise can make it far too light.", "The remaining notes are on the crystal's structure and ground state.", "The gap in r²SCAN is typically 20 to 30% too narrow, by our tests.", "With spin–orbit coupling a gap in r²SCAN is usually too narrow, so it needn't be nearer the real one than the gap without."], "values": {"electron_mass_mₑ": 0.52, "electron_masses_by_direction_mₑ": {"in the ab plane": 0.71, "along c": 0.34}, "electron_density_of_states_mass_mₑ": 0.54, "effective_density_of_conduction_states_at_300_K_per_cm3": 9.9e+18, "conduction_bottom_at": "Γ", "distance_to_the_next_conduction_band_eV": 0.52, "hole_mass_mₑ": 0.86, "hole_masses_by_direction_mₑ": {"in the ab plane": 0.57, "along c": "over 50"}, "hole_density_of_states_mass_mₑ": 4.3, "effective_density_of_valence_states_at_300_K_per_cm3": 2.2e+20, "valence_top_at": "Γ", "distance_to_the_next_valence_band_eV": 0.0}, "structure": {"cell": {"a": 4.364, "c": 11.771}, "sites": [["Ba", "1a", 0, 0, 0], ["Ba", "2g", 0, 0, 0.3353], ["Lu", "2h", 0.5, 0.5, 0.1756], ["O", "1c", 0.5, 0.5, 0], ["O", "4i", 0, 0.5, 0.197], ["Te", "1d", 0.5, 0.5, 0.5]], "relaxed_in": "r²SCAN", "starting_structure": "a calculated one, made by putting other elements into a structure from the Materials Project or the Crystallography Open Database and relaxing it with the learned potential PET-OMat"}, "ground_state": {"method": "r²SCAN", "program": "dft", "energy_above_hull_meV_per_atom": 0, "magnetic_order": "none"}, "notes_on_the_results": {"notes": ["Holes, whose edge lies at Γ: 0.57 mₑ in the ab plane and 140 along c, with a harmonic mean of 0.86. Their density-of-states mass, with all bands and valleys, is 4.31 mₑ. Two bands meet at the edge, to within 5 meV."]}, "run_times": {"this_property": ["r²SCAN single point with band energies, 2 runs (11 atoms, 50 k-points): 10 s (bands at 1 k-point) and 17 s (bands at 40 k-points) on 4 vCPUs (Intel Xeon).", "r²SCAN single point with band energies, 5 runs (11 atoms, 50 k-points): from 11 s (bands at 244 k-points) to 28 s (bands at 320 k-points) on 16 vCPUs, summing to 92 s.", "BoltzTraP2, band interpolation and Boltzmann transport (11 atoms, 3 bands, 645 irreducible k-points): 19 s on 4 vCPUs (AMD EPYC).", "Together these used 28 vCPU-minutes."]}}